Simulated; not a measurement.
{"formula": "LuFeO3", "space_group": "Pnma", "property": "relaxed structure and ground state", "method": {"name": "LDA", "program": "dft", "in_general": "The crystal is relaxed with density functional theory in a plane-wave PAW code, using LDA, the local density approximation, with spin. DFT starts from a learned potential's guess (PET-MAD or PET-OMat) where that lies near the starting structure, and from the starting structure too where the guess goes far. A few collinear magnetic orders are tried wherever a moment survives, and the relaxation keeps the starting symmetry unless such an order lowers it. All this is at 0 K, for perfectly ordered crystals, without zero-point energy, spin–orbit coupling, a Hubbard U or long-range dispersion forces.", "caveats": ["The ground state's runs didn't search the filling of the open d or f shell, so a state of lower energy, perhaps with a gap, may have been missed.", "Its PAW files were made for PBE, and in tests two programs' LDA formation energies typically differed by 0.01 eV per atom, and by 0.02 in oxides."]}, "structure": {"cell": {"a": 5.41, "b": 7.145, "c": 4.923}, "sites": [["Lu", "4c", 0.0813, 0.25, 0.4725], ["Fe", "4a", 0, 0, 0], ["O", "4c", 0.4662, 0.25, 0.6108], ["O", "8d", 0.1953, 0.5532, 0.6838]], "relaxed_in": "LDA", "starting_structure": "a measured one from the Crystallography Open Database", "before_relaxation": {"space_group": "Pnma", "cell": {"a": 5.547, "b": 7.565, "c": 5.213}, "sites": [["Lu", "4c", 0.0715, 0.25, 0.48], ["Fe", "4a", 0, 0, 0], ["O", "4c", 0.4539, 0.25, 0.6199], ["O", "8d", 0.1929, 0.5621, 0.6893]]}}, "values": {"volume_Å3_per_atom": 9.51, "density_g_per_cm3": 9.73, "formation_energy_eV_per_atom": -2.709, "band_gap_eV": 0.0, "magnetic_order": "ferromagnetic", "net_spin_moment_μB_per_formula_unit": 1.0, "largest_atomic_spin_moment_μB": 0.8}, "measured": ["Measured at an unlisted temperature: a = 5.547 Å, b = 7.565 Å and c = 5.213 Å (Marezio et al., Acta Crystallographica B 26, 2008, 1970; COD 2107090). The relaxed volume is 13.0% smaller. In the measured cell, the relaxed fractional coordinates put every atom within 0.09 Å of its measured place."], "notes_on_the_results": {"notes": ["Relaxed LuFeO₃: space group Pnma, 20 atoms in the primitive cell, 9.51 Å³ per atom, 9.73 g/cm³", "Neighbours: Lu has 8 O at 2.14 to 2.48 Å [1 more O at 2.94 Å]. Fe has 6 O (2 at 1.88 and 4 at 1.92 Å) [FeO₆ octahedron]. O1 has 2 Fe at 1.88 Å (144° apart) and 2 Lu at 2.14 and 2.19 Å. O2 has 2 Fe at 1.92 Å (145° apart) and 3 Lu (1 at 2.19, 1 at 2.34 and 1 at 2.48 Å). The shortest Lu–Fe distance is 2.89 Å, Lu–Lu 3.48 Å and Fe–Fe 3.57 Å.", "Formation energy: −2.709 eV per atom, from hcp Lu (space group P6_3/mmc), hcp Fe (space group P6_3/mmc; LDA puts this form 160 meV per atom lower than bcc Fe) and O₂ molecules.", "Magnetism: ferromagnetic, with a net moment of 1.00 μB per formula unit (μ₀M = 0.245 T). The pairs that O bridges at over 140° are Fe–O–Fe at 3.57 Å (144°) and 3.66 Å (145°). The moments within atomic spheres, whose radii are about 0.4 of each atom's shortest bond and so grow with it, are Fe 0.80, O1 0.04 μB.", "This is the lowest state found from 22 collinear starts. On the structure relaxed from parallel spins, rougher runs with fewer k-points give the states these energies in meV per Fe, by the share of Fe–Fe pairs that are opposed: parallel, 0; half at 3.57 Å, none at 3.66 Å and none at 4.92 Å, +15.5; none at 3.57 Å, half at 3.66 Å and none at 4.92 Å, +25; none at 3.57 Å, half at 3.66 Å and all at 4.92 Å, +26; all at 3.57 Å, all at 3.66 Å and none at 4.92 Å, +83. With each relaxed and with the full k-points, the best other state of short period lies 23 meV per Fe higher. An order that turns over less often, as with two layers up and two down, or unevenly, as with one spin in four, lies closer to parallel spins, at +14.1 meV per Fe with the full k-points, but isn't counted as the best other state. The list leaves out further states, from +32 up.", "Band gap (LDA): none, so it is a metal. The density of states at the Fermi level, averaged over about 0.1 eV, is 0.57 per eV per atom. Its spin polarisation is 100%, in favour of the minority spin. It is a half-metal: the majority spin has a gap of 0.73 eV, with the Fermi level 0.45 eV above the gap's lower edge."]}, "run_times": {"this_calculation": ["LDA single point, 15 runs (20 atoms): from 12 s (54 k-points, spin-polarised) to 49 s (96 k-points, spin-polarised, light settings) on 4 vCPUs, summing to 6.8 min.", "LDA single point, 19 runs (spin-polarised): from 14 s (40 atoms, 48 k-points, light settings) to 1.9 min (40 atoms, 256 k-points) on 16 vCPUs (AMD EPYC), summing to 11 min.", "LDA relaxation, 7 runs (spin-polarised): from 20 s (20 atoms, 200 k-points, 4 steps) to 59 s (40 atoms, 96 k-points, 6 steps) on 16 vCPUs (AMD EPYC), summing to 4.6 min.", "LDA single point with band energies, 2 runs (20 atoms, 512 k-points, spin-polarised): 21 s (bands at 41 k-points) and 35 s (bands at 215 k-points) on 16 vCPUs (AMD EPYC).", "Together these used 4.9 vCPU-hours."]}}